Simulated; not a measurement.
{"formula": "K3Ca2PaTe6", "space_group": "C2/m", "property": "Bader charges", "method": {"name": "r²SCAN+rVV10, with Bader's analysis of the density", "program": "our DFT code", "known_error": "In our tests on over 100 crystals, our DFT code's and VASP's mean charges of an element differed by 0.01 e in the median, and by about 0.3 e at most, in perchlorates, where our DFT code's match a calculation with all the electrons."}, "notes": ["A Bader charge is not an oxidation state: in a salt it's usually smaller, and in an alloy it also counts how the atoms share the space.", "Our own script averages the atoms' charges, and gives any maximum of the density on a bond between two like atoms of a non-metal or metalloid to those atoms.", "The values leave out spin–orbit coupling.", "The remaining notes are on the crystal's structure and ground state.", "Few compounds of Pa have been made, so a missing competing phase is likelier than usual.", "The gap in r²SCAN+rVV10 is typically 20 to 30% too narrow, by our tests.", "With spin–orbit coupling a gap in r²SCAN+rVV10 is usually too narrow, so it needn't be nearer the real one than the gap without."], "values": {"mean_charges_e": {"K": 0.79, "Ca": 1.47, "Pa": 1.97, "Te": -1.22}, "mean_basin_volumes_Å3": {"K": 22.4, "Ca": 14.9, "Pa": 22.2, "Te": 51.8}}, "structure": {"cell": {"a": 7.849, "b": 13.587, "c": 8.475, "beta": 107.96}, "sites": [["K", "2a", 0, 0, 0], ["K", "4g", 0, 0.3279, 0], ["Ca", "4h", 0, 0.1659, 0.5], ["Pa", "2d", 0, 0.5, 0.5], ["Te", "4i", 0.2549, 0, 0.7139], ["Te", "8j", 0.2295, 0.3411, 0.7122]], "relaxed_in": "r²SCAN+rVV10", "starting_structure": "a calculated one from the Alexandria database"}, "ground_state": {"method": "r²SCAN+rVV10", "program": "our DFT code", "energy_above_hull_meV_per_atom": 0, "magnetic_order": "none"}, "run_times": {"this_property": ["Our DFT code, r²SCAN+rVV10 single point with Bader charges (12 atoms, 100 k-points): 15 s on 16 vCPUs (AMD EPYC)."]}}